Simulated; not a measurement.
{"material": "amorphous HfO₂", "defect": "interstitial Mg", "method": "These results are calculated by density functional theory, in the hybrid HSE06 unless a key names another functional. The film is modelled by 6 periodic cells, with no surface, which were chosen from 12 for a low energy and a wide gap. First the learned potential PET-MAD-S 1.6 quenched them from the melt at about 70 K/ps, with springs to keep hot anions from pairing. r²SCAN then aged each by keeping whichever of over 100 local disturbances lowered it, and r²SCAN+rVV10 relaxed it to zero stress. Plain r²SCAN then relaxed its atoms once more. Each site is a random hollow of a cell. The film only relaxes about the defect, and isn't melted or annealed with it, so an impurity that was there during growth may be bonded otherwise. The search can move the defect by a bond or more, and to another place at each charge. Our plane-wave PAW DFT code relaxed each charge at fixed volume and spin, first in r²SCAN (500 eV) from distorted starts and from the neighbouring charges' structures, and then in HSE06 (450 eV) from the best of those, at Γ. Spin–orbit coupling and zero-point motion are left out. Charged cells have Kumagai and Oba's correction, and vertical levels that of Gake et al., both in our own code, with the film's dielectric constants from perturbation theory in r²SCAN, at Γ in one to three of its cells.", "known_error": "In our tests, mostly on vacancies, H and main-group guests in oxides and nitrides, a site's thermodynamic level in HSE06 moved by 0.05 eV in VASP at the same structures (root mean square), by 0.2 in a cell four times as large, and by 0.2 with 60% more starts, which moved a mean of six sites by 0.1. Most hardly moved, and a few by 1 eV or more. Those starts moved HSE06's vertical levels by 0.4 eV, and formation energies in both HSE06 and r²SCAN by 0.2, apart from two sites in Si₃N₄. Where we compared them, HSE06's gaps of such cells lay from about 1.5 eV under measured ones (SiO₂ and AlN) to about 1 over (Nb₂O₅), so whether a level near an edge is in a real film's gap isn't settled.", "check_against_measurements": "In HSE06, eleven vertical levels in amorphous oxides were 0.9 eV from measured absorption, photoemission and detrapping energies (root mean square), which misses our bar of 0.6, though an absorption also has the attraction that these leave out. The error in a change was 1.2 eV, against 2.1 for predicting none. HSE06's thermodynamic levels in two silicate glasses failed against redox potentials in melts: under 80% of pairs were in order, and changes were worse than predicting none. A melt compensates each charge and these cells don't, and the errors follow the defect's charge, by about 1 eV for each unit.", "definitions": "A level is the Fermi level at which two relaxed charges are equal in energy, whatever barrier lies between them. A vertical level keeps the atoms of its first charge, and has no attraction between electron and hole. Each method's edges are its own highest filled and lowest empty levels of the same cell with nothing added. They can be tail states, and they and the film's own traps can lie on the miscoordinated atoms that a fast quench leaves. U is the level at which a charge gains an electron less that at which it loses one. It is given only at sites where every carrier is on or beside the defect, and the spin on the Mg changes in both steps with no bond between anions made or broken, so its mean needn't be the difference of the mean levels. A carrier counts as spread if under about half of it lies in a sphere of 15 atoms' volume. So small a cell can't hold a shallow, hydrogen-like state. A state with no unpaired electron is spin-restricted. Each method has its own state of each charge, which is the lowest that it found, except that one with a spread carrier has to be 0.7 eV lower to count, and one with a carrier trapped elsewhere 0.5 eV. Charges that weren't tried can be lower, as the film itself can trap further carriers. A bond is any contact within 0.45 Å of the covalent radii's sum that no third atom bridges at over 80°. Formation energies have the Fermi level at the method's own valence edge, and exchange atoms with hcp Mg. They leave out what the glass itself gained, where undoing the defect shows a gain. If the Mg held all the change, its formal valence would be the charge. An atom's spin or share is that in its Voronoi cell.", "charges_tried": ["+2", "+1", "0"], "site": "5 of 6", "place_angstrom": [8.17, 3.35, 9.84], "the_host_cells_atoms_by_number_of_bonds_in_r2scan": {"Hf": {"5": 1, "6": 17, "7": 16, "8": 1, "9": 1}, "O": {"2": 2, "3": 48, "4": 22}}, "structure_before_relaxing_made_from_the_r2scan_host": {"lattice_angstrom": [[11.121, 0.202, -0.323], [0.203, 11.042, -0.149], [-0.323, -0.149, 10.817]], "positions_angstrom": {"Hf1": [4.98, 5.27, 3.17], "Hf2": [10.66, 5.91, 9.07], "Hf3": [10.78, 9.32, 4.62], "Hf4": [8.72, 0.39, 9.89], "Hf5": [2.32, 7.56, 9.04], "Hf6": [1.1, 0.61, 3.82], "Hf7": [5.89, 2.84, 9.09], "Hf8": [9.4, 3.11, 7.99], "Hf9": [2.0, 3.44, 8.98], "Hf10": [10.93, 4.09, 4.29], "Hf11": [3.6, 10.79, 1.56], "Hf12": [7.27, 9.58, 3.83], "Hf13": [7.41, 6.51, 8.43], "Hf14": [3.95, 2.83, 0.96], "Hf15": [3.06, 3.45, 5.33], "Hf16": [5.07, 8.08, 0.46], "Hf17": [4.77, 7.04, 6.09], "Hf18": [9.9, 5.91, 1.85], "Hf19": [1.32, 6.04, 6.31], "Hf20": [1.15, 1.34, 0.29], "Hf21": [9.69, 2.65, 1.61], "Hf22": [2.74, 8.35, 3.7], "Hf23": [10.43, 8.99, 8.41], "Hf24": [6.66, 0.23, 1.15], "Hf25": [2.11, 5.66, 0.87], "Hf26": [8.87, 1.4, 5.24], "Hf27": [3.83, 10.67, 5.91], "Hf28": [0.79, 0.04, 7.75], "Hf29": [7.2, 9.42, 6.94], "Hf30": [5.41, 1.33, 4.02], "Hf31": [8.52, 8.48, 0.38], "Hf32": [6.93, 5.32, 0.62], "Hf33": [4.43, 10.72, 9.2], "Hf34": [6.43, 3.91, 5.71], "Hf35": [0.59, 8.79, 1.26], "Hf36": [8.18, 6.65, 5.09], "O37": [8.67, 4.35, 1.07], "O38": [10.14, 7.97, 1.64], "O39": [5.57, 1.1, 10.1], "O40": [9.6, 5.77, 3.84], "O41": [1.12, 7.64, 5.08], "O42": [0.56, 7.69, 10.29], "O43": [5.56, 6.47, 1.66], "O44": [5.19, 10.17, 0.38], "O45": [9.01, 8.42, 4.2], "O46": [1.25, 2.38, 4.8], "O47": [3.94, 3.25, 9.78], "O48": [5.96, 7.8, 7.59], "O49": [0.91, 9.47, 3.23], "O50": [6.46, 4.76, 9.46], "O51": [1.7, 5.43, 9.55], "O52": [2.92, 0.15, 7.9], "O53": [0.31, 6.98, 7.92], "O54": [10.58, -0.02, 9.11], "O55": [3.12, 10.57, 3.61], "O56": [3.07, 6.75, 7.3], "O57": [9.07, 7.45, 9.44], "O58": [3.5, 6.95, 0.02], "O59": [9.49, 2.67, 3.74], "O60": [3.82, 1.52, 5.39], "O61": [0.0, 3.83, 8.78], "O62": [4.81, 3.33, 3.99], "O63": [5.56, 10.47, 4.6], "O64": [1.73, 7.18, 2.15], "O65": [0.06, 5.55, 0.54], "O66": [4.97, 1.23, 2.02], "O67": [7.13, 9.21, 1.81], "O68": [4.55, 5.03, 5.66], "O69": [10.21, 1.58, 6.78], "O70": [8.44, 3.38, 6.28], "O71": [6.57, 8.01, 5.03], "O72": [6.51, 7.24, 10.26], "O73": [10.36, 2.31, -0.39], "O74": [5.53, 10.49, 7.42], "O75": [10.8, 5.14, 6.0], "O76": [7.87, 2.03, 8.84], "O77": [2.0, 3.34, 0.27], "O78": [7.16, 0.42, 3.14], "O79": [8.53, 7.67, 6.91], "O80": [7.39, 10.06, 10.35], "O81": [1.75, 4.89, 4.66], "O82": [3.7, 8.69, 5.56], "O83": [8.36, -1.0, 8.35], "O84": [6.99, 5.67, 6.59], "O85": [2.42, 1.56, 2.18], "O86": [3.38, 4.58, 2.01], "O87": [4.05, 6.82, 4.01], "O88": [1.18, 1.61, 9.02], "O89": [6.84, 5.29, 4.09], "O90": [5.77, 3.83, 1.31], "O91": [3.92, 8.78, 2.04], "O92": [2.39, 3.99, 7.09], "O93": [8.87, 5.04, 8.53], "O94": [8.27, 1.39, 0.86], "O95": [10.12, 9.84, -0.04], "O96": [8.08, 10.58, 5.48], "O97": [11.11, 1.24, 1.8], "O98": [1.44, 9.28, 8.47], "O99": [1.82, 10.35, 0.72], "O100": [5.49, 3.0, 7.24], "O101": [10.67, 9.74, 6.53], "O102": [1.69, 10.79, 5.66], "O103": [6.91, 2.06, 5.01], "O104": [10.45, 11.26, 4.11], "O105": [3.31, 0.96, -0.1], "O106": [8.13, 6.72, 1.45], "O107": [3.96, 8.71, 9.39], "O108": [11.02, 4.19, 2.27], "Mg109": [8.17, 3.35, 9.84]}}, "gap_in_hse06_ev": 5.72, "gap_in_r2scan_ev": 4.56, "levels": [{"charges": "+2/+1", "above_valence_edge_in_hse06_ev": 4.64, "below_conduction_edge_in_hse06_ev": 1.07, "above_valence_edge_in_r2scan_ev": 3.79, "notes_on_hse06": ["Here a carrier lies mainly on the film's atoms beyond the defect's first neighbours at charge +1, in a trap that the film has anyway or that the defect made."]}, {"charges": "+1/0", "above_valence_edge_in_hse06_ev": 4.74, "below_conduction_edge_in_hse06_ev": 0.98, "above_valence_edge_in_r2scan_ev": 3.94, "notes_on_hse06": ["Here a carrier lies mainly on the film's atoms beyond the defect's first neighbours at charge +1 and 0, in a trap that the film has anyway or that the defect made."]}], "states_in_hse06": [{"charge": "+2", "unpaired_electrons": 0, "lowest_of_the_charges_tried_at_fermi_levels": "below 4.64 eV", "formation_energy_in_r2scan_ev": -6.52, "correction_included_in_hse06_ev": 0.62, "bonds_of_the_added_Mg": "O at 1.93, O at 1.99, O at 2.05, O at 2.05, O at 2.19 Å", "unpaired_electrons_tried_in_either_method": [0], "starts": {"HSE06": 2, "r²SCAN": 7}, "largest_force_ev_per_angstrom": 0.015, "relaxed_positions_of_atoms_that_moved_over_0.15_angstrom": {"Hf3": [10.76, 9.16, 4.6], "Hf4": [8.67, 0.5, 9.77], "Hf8": [9.59, 3.63, 7.19], "Hf13": [7.27, 6.56, 8.44], "Hf21": [9.68, 2.53, 1.74], "Hf26": [8.82, 1.12, 5.01], "Hf30": [5.57, 1.35, 4.09], "Hf34": [6.29, 4.02, 5.66], "Hf36": [8.15, 6.5, 5.13], "O37": [8.74, 4.31, 0.91], "O40": [9.76, 5.77, 3.91], "O48": [5.89, 7.93, 7.7], "O54": [10.48, 0.07, 8.95], "O61": [-0.21, 3.78, 9.02], "O68": [4.38, 5.03, 5.51], "O69": [9.97, 1.8, 6.49], "O70": [8.34, 4.45, 5.89], "O73": [10.41, 2.25, -0.23], "O75": [10.92, 4.76, 6.16], "O76": [8.03, 2.35, 8.84], "O78": [7.32, 0.44, 3.23], "O79": [8.42, 7.54, 6.92], "O84": [6.46, 5.79, 6.7], "O89": [6.74, 5.43, 4.05], "O95": [10.19, 9.84, -0.17], "O96": [8.09, 10.43, 5.44], "O103": [7.03, 2.14, 5.2], "O104": [10.48, 11.09, 4.01], "Mg109": [9.15, 3.66, 9.94]}}, {"charge": "+1", "unpaired_electrons": 1, "carriers": "some trapped elsewhere in the film", "lowest_of_the_charges_tried_at_fermi_levels": "above 4.64 eV and below 4.74 eV", "formation_energy_in_r2scan_ev": -2.73, "correction_included_in_hse06_ev": 0.28, "bonds_of_the_added_Mg": "O at 1.94, O at 2.02, O at 2.02, O at 2.03, O at 2.27 Å", "atoms_with_most_spin": [{"atom": "Hf8", "spin": 0.32, "from_the_added_atom_angstrom": 2.9, "bonds": "O at 1.99, O at 2.02, O at 2.05, O at 2.05, O at 2.25 Å"}, {"atom": "Hf10", "spin": 0.3, "from_the_added_atom_angstrom": 5.5, "bonds": "O at 2.05, O at 2.09, O at 2.13, O at 2.13, O at 2.14, O at 2.19 Å"}], "unpaired_electrons_tried_in_either_method": [1], "starts": {"HSE06": 2, "r²SCAN": 15}, "largest_force_ev_per_angstrom": 0.028, "relaxed_positions_of_atoms_that_moved_over_0.15_angstrom": {"Hf8": [9.73, 3.64, 7.01], "Hf26": [8.83, 1.16, 5.03], "Hf30": [5.55, 1.36, 4.09], "Hf34": [6.28, 4.02, 5.68], "Hf36": [8.15, 6.5, 5.12], "O37": [8.73, 4.31, 0.84], "O48": [5.91, 7.95, 7.7], "O61": [-0.16, 3.78, 8.94], "O68": [4.37, 5.04, 5.52], "O69": [9.9, 1.67, 6.63], "O70": [8.3, 4.45, 5.88], "O75": [10.9, 5.09, 6.16], "O76": [7.9, 2.25, 8.93], "O78": [7.29, 0.44, 3.23], "O79": [8.42, 7.53, 6.9], "O84": [6.44, 5.79, 6.72], "O89": [6.71, 5.44, 4.07], "O103": [7.01, 2.14, 5.21], "O104": [10.48, 11.12, 4.03], "Mg109": [9.08, 3.62, 9.83]}}, {"charge": "0", "unpaired_electrons": 0, "carriers": "some trapped elsewhere in the film", "lowest_of_the_charges_tried_at_fermi_levels": "above 4.74 eV", "formation_energy_in_r2scan_ev": 1.21, "bonds_of_the_added_Mg": "O at 1.95, O at 1.99, O at 2.00, O at 2.02, O at 2.31 Å", "trapped_pairs": [{"what": "a pair of electrons", "mainly_on": [{"atom": "Hf8", "share": 0.27, "from_the_added_atom_angstrom": 2.9, "bonds": "O at 2.01, O at 2.03, O at 2.06, O at 2.10, O at 2.34 Å"}, {"atom": "Hf10", "share": 0.23, "from_the_added_atom_angstrom": 5.6, "bonds": "O at 2.10, O at 2.11, O at 2.12, O at 2.15, O at 2.21, O at 2.21 Å"}]}], "other_minima": [{"uncorrected_energy_over_this_in_hse06_ev": 0.71, "unpaired_electrons": 0, "carriers": "on or beside the defect"}], "unpaired_electrons_tried_in_either_method": [0, 2], "starts": {"HSE06": 2, "r²SCAN": 29}, "largest_force_ev_per_angstrom": 0.024, "relaxed_positions_of_atoms_that_moved_over_0.15_angstrom": {"Hf4": [8.69, 0.5, 9.78], "Hf8": [9.72, 3.56, 7.01], "Hf26": [8.92, 1.31, 5.09], "Hf30": [5.58, 1.37, 4.08], "Hf34": [6.27, 4.03, 5.7], "Hf36": [8.15, 6.5, 5.12], "O37": [8.72, 4.31, 0.81], "O48": [5.92, 7.99, 7.68], "O59": [9.31, 2.62, 3.61], "O61": [-0.15, 3.8, 8.91], "O68": [4.35, 5.05, 5.5], "O69": [9.77, 1.56, 6.9], "O70": [8.27, 4.49, 5.94], "O75": [10.85, 5.11, 6.15], "O76": [7.82, 2.24, 8.99], "O79": [8.42, 7.54, 6.9], "O84": [6.38, 5.81, 6.75], "O89": [6.69, 5.46, 4.08], "O103": [7.01, 2.16, 5.22], "Mg109": [9.03, 3.62, 9.79]}}]}